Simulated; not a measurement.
{"formula": "Nd3S4", "space_group": "I-43d", "property": "surface energy and work function", "of": {"face": "(1 1 0)", "terminations": ["half a plane of Nd, with S at 0.62 Å beneath it as cut", "half a plane of Nd, with S at 0.62 Å beneath it as cut"]}, "method": {"name": "r²SCAN on a slab", "program": "our DFT code", "known_error": "In our r²SCAN tests, work functions were 0.2 eV too low on average and up to 0.7 (37 faces of 16 crystals), and five elements' mean surface energies within 21% of measurement; compounds' are untested."}, "notes": ["The surface stress is rough: in our test on one face of a metal, it went from 0.8 to 1.9 N/m with the mesh and the thickness.", "The cut leaves half of one plane on each side, and a face that ends in a whole plane can have very different values.", "The cut breaks 23.0 Nd–S (2.89 to 3.06 Å) bonds per nm², for the two new faces together.", "The slab's two sides end in the same planes, but their atoms may lie differently, so its energy and stress are their means, and any pair of numbers has one for each.", "The slab is bare and stoichiometric. A learned potential (PET-OMat) chose its cut and starting positions, from which r²SCAN relaxed it, with its middle held. A reconstruction may have been missed, and no other thickness was tried.", "The remaining notes are on the crystal's structure and ground state.", "Nd is calculated as trivalent, with its 4f electrons held in the core, so their moment and levels are left out. Its PAW file is pslibrary's, regenerated with an added f projector that was set by agreement with VASP."], "caution": "The crystal's structure or ground state is in some doubt; see the notes after the results.", "structure": {"cell": {"a": 8.588}, "sites": [["Nd", "12a", 0.375, 0, 0.25], ["S", "16c", 0.0739, 0.0739, 0.0739]], "relaxed_in": "r²SCAN", "starting_structure": "a calculated one from the Materials Project", "slab": {"atoms": 56, "thickness_A": 12.1, "surface_cell": {"a": 7.44, "b": 14.24, "gamma": 100.0}}}, "values": {"mean_surface_energy_J_per_m2": 0.83, "work_function_eV": [2.63, 2.63], "mean_tensile_surface_stress_averaged_over_directions_N_per_m": -0.2, "outer_atoms_move_out_from_slab_middle_A": [{"Nd": -0.42}, {"Nd": -0.36}]}, "ground_state": {"method": "r²SCAN", "program": "our DFT code", "energy_above_hull_meV_per_atom": 39, "magnetic_order_without_4f_moments": "none"}, "notes_on_the_results": {"notes": ["Another cut of this face gives 0.83 J/m², as the mean of its two sides.", "The remaining notes are on the crystal's structure and ground state.", "Learned potentials relaxed some other structures of this formula and put them higher, and DFT didn't calculate them, so one may still be lower."]}, "run_times": {"this_property": ["The learned potential PET-OMat, first guess at the structure, which DFT may not use (14 atoms): 9 s on 4 vCPUs (Intel Xeon).", "The learned potential PET-OMat, screening and relaxations of candidate slabs, 3 runs (at most 112 atoms): from 53 s (1 face) to 3.2 min (9 faces) on 16 vCPUs, summing to 5.1 min.", "Our DFT code, r²SCAN relaxation in a fixed cell, 7 runs (cell with vacuum): from 42 s (28 atoms, 25 k-points, 6 steps) to 5.1 min (42 atoms, 25 k-points, 8 steps) on 16 vCPUs, summing to 12 min.", "Our DFT code, r²SCAN single point, 10 runs: from 29 s (14 atoms, 784 k-points) to 4.0 min (42 atoms, 40 k-points, cell with vacuum) on 16 vCPUs, summing to 17 min.", "Our DFT code, r²SCAN single point (14 atoms, 704 k-points): 3.2 min on 4 vCPUs (Intel Xeon).", "Together these used 9.4 vCPU-hours.", "These runs were for 7 cuts of its faces together."]}}